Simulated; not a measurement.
{"material": "amorphous SiO₂/largely crystalline HfO₂ with an oxide layer of 50% Ga and 50% Nb", "family": "dipole layers between amorphous silica and largely crystalline hafnia", "design": {"dopant": "Ga", "codopant": "Nb", "share": 50}, "added_cations_1e14_per_cm2": {"Ga": 3.63, "Nb": 3.63}, "method": "Learned potentials made this structure. NEP89 quenched the two films, and PET-MAD relaxed them, and then, with every mass set to 25 u, melted the middle of the stack at 5000 K, held it at 3200 K for 4.5 ps, cooled it to 1400 K in 9 ps and then to 100 K, and relaxed it. r²SCAN at 500 eV (PAW, Γ point, dipole correction) then relaxed it for up to 12 steps, towards 0.12 eV/Å. Atoms tagged 0 stayed where the potentials put them, and those tagged 2 moved as one body. The undoped stacks' and crystalline oxides' values were calculated beforehand in the DFT code, with the same PAW files. A threshold shift is the vacuum step of a blank, which is the same stack with a layer of HfO₂, less this stack's.", "check_against_measurements": "This method missed its check: for six elements, differences between mean shifts were 0.32 V off, where 0.25 was allowed and predicting no change gives 0.44. That supports a large change's direction, and not its size. The other quantities are unchecked. No measured shift was compared for Ga. No measured shift was compared for Nb.", "limits": "There is no silicon channel, gate metal or fixed charge, and the layer was put at the interface by hand. The potentials have no explicit long-range electrostatics. PET-MAD's energies favour large dipoles more than r²SCAN's do, so it probably exaggerates differences between layers. The slab's free faces can set its gap. The melt's height is fixed by an assumed volume for each oxide, which the added thickness mostly repeats.", "note": "This is one small glass. Its step scatters from glass to glass by 0.6 to 1.2 V, depending on the layer, so only the mean of many is a prediction. A state's shares are as the DFT code divides it among the atoms, and another division would give other shares.", "zero_of_the_shifts": "The blank only adds HfO₂ to HfO₂, which should shift nothing, yet its vacuum step lies 0.26 ± 0.05 V from that of the stack with no layer, for an unknown cause. So the zero of these shifts is unsure by about that much, and those from the blank were mostly more negative than the measured ones. This layer's mean shift is negative from the blank and positive from the stack with no layer, so the calculation doesn't show which way it moves a threshold.", "threshold_shift_of_all_cells_V": {"mean": -0.053, "standard_error": 0.07, "cells": 127, "mean_from_the_stack_with_no_layer": 0.209}, "r2SCAN": {"vacuum_step_hafnia_less_silica_eV": -1.211, "slab_gap_eV": 3.542, "highest_filled_state_shares": {"O": 0.95, "Si": 0.0, "Hf": 0.05, "Nb": 0.0, "Ga": 0.0}, "lowest_empty_state_shares": {"O": 0.35, "Si": 0.0, "Hf": 0.05, "Nb": 0.6, "Ga": 0.0}, "threshold_shift_V": 0.243, "largest_force_left_eV_per_angstrom": 0.105, "dopants": {"Ga": {"effective_coordination_number": 3.82, "oxygen_bond_angstrom": 1.834, "share_of_its_oxygens_on_Si": 0.5, "share_of_its_oxygens_on_Hf": 0.38}, "Nb": {"effective_coordination_number": 4.42, "oxygen_bond_angstrom": 1.894, "share_of_its_oxygens_on_Si": 0.35, "share_of_its_oxygens_on_Hf": 0.47}}, "Si_O_Si_bridges": 39, "oxygens_on_one_Si": 18, "O_O_bonds": 0}, "structure_from_the_learned_potentials": {"cell_angstrom": [10.5, 10.5, 29.0], "elements": "O O O Si O O Si O O Si Si Si O O Si Si O Si O Si O Si Si Si O O Si O Si O O O Si Si O O Si O O Si O O Si O O O O O O O O O O Si O Si Si O O Si O O O O O O O O Si O O O O Hf Hf O O O O O O O O Hf Hf O O Hf O O O Hf O O O O Hf Hf O O O O Hf O Hf O O O Hf O Hf Hf O O O O O Hf Hf Hf O O O Hf Hf O O Hf O Hf O O O Hf O Hf O O O O Hf O Hf O Nb Ga O O Ga O O O O Nb O Ga O Nb O O Nb O O O O O Ga O", "tags": "011011110011110001000010000011011101011110111101000011001110011110001010212112212221211212111111112222111222212212111221122122111222221121122211111111111111111111111111", "positions_angstrom": [[9.99, 1.163, 5.297], [4.509, 10.26, 9.998], [1.572, 8.796, 13.282], [6.334, 0.602, 7.087], [10.176, 8.33, 9.283], [7.318, 8.87, 13.532], [2.388, 3.558, 14.334], [0.625, 7.193, 11.464], [8.33, 4.993, 7.789], [7.31, 4.896, 9.054], [1.32, 2.7, 8.687], [6.076, 7.001, 10.568], [8.687, 7.862, 11.482], [0.936, 3.204, 10.214], [10.016, 8.405, 7.678], [2.273, 7.023, 6.907], [2.165, 5.665, 6.009], [7.735, 7.574, 12.721], [5.89, 4.426, 8.373], [10.462, 2.546, 6.086], [2.137, 4.033, 8.078], [7.879, 7.685, 5.864], [4.576, 1.448, 15.262], [8.198, 4.75, 6.173], [9.816, 9.944, 7.177], [5.176, 10.099, 6.535], [4.969, 8.501, 6.757], [7.59, 0.715, 6.068], [6.76, 2.776, 11.048], [7.21, 6.362, 9.648], [8.616, 7.689, 7.301], [1.241, 2.894, 15.259], [2.093, 3.866, 11.215], [10.112, 8.316, 10.883], [2.608, 6.528, 8.432], [7.707, 3.811, 10.17], [9.007, 10.452, 5.852], [2.914, 8.189, 10.535], [3.734, 2.644, 14.516], [5.8, 9.494, 9.227], [1.067, 0.263, 14.749], [3.49, 7.952, 6.312], [1.341, 7.256, 12.908], [10.409, 9.77, 11.524], [7.664, 1.547, 11.591], [4.559, 8.99, 12.486], [8.546, 9.016, 5.1], [1.777, 3.8, 12.838], [6.987, 0.029, 8.452], [0.841, 7.789, 6.956], [8.214, 6.169, 5.33], [1.482, 3.083, 5.725], [6.455, 6.7, 12.131], [3.446, 6.28, 14.477], [6.249, 7.796, 6.019], [5.566, 3.624, 6.974], [3.073, 6.619, 9.983], [2.792, 6.554, 13.013], [2.476, 1.546, 8.796], [2.477, 4.132, 6.493], [10.492, 2.224, 7.669], [5.667, 2.132, 10.086], [6.374, 8.602, 10.419], [4.656, 6.36, 10.265], [2.673, 0.211, 11.685], [5.664, 2.043, 7.287], [4.088, 3.887, 6.346], [4.992, 8.235, 8.346], [3.651, 9.45, 11.266], [6.736, 4.058, 5.926], [2.31, 5.401, 10.713], [9.41, 3.754, 5.743], [3.315, 0.414, 21.886], [8.495, 0.362, 19.698], [1.902, 5.671, 22.371], [1.929, 7.432, 18.019], [9.662, 9.321, 19.183], [8.523, 2.172, 23.851], [8.525, 9.168, 23.852], [2.554, 4.547, 17.938], [0.787, 0.421, 22.086], [6.038, 3.922, 22.086], [0.465, 9.172, 23.898], [7.846, 2.28, 16.254], [9.819, 0.42, 23.478], [7.628, 5.54, 20.204], [9.968, 6.934, 18.715], [1.903, 9.171, 22.372], [7.46, 3.933, 15.164], [8.524, 5.672, 23.853], [10.189, 8.213, 16.247], [8.429, 7.551, 19.786], [6.895, 7.216, 18.489], [2.036, 1.857, 17.803], [5.454, 5.694, 16.98], [8.18, 1.222, 14.685], [3.21, 7.406, 19.671], [6.159, 5.134, 18.794], [8.566, 7.415, 21.894], [3.273, 9.169, 23.844], [8.567, 0.416, 21.895], [0.464, 2.172, 23.899], [3.252, 8.997, 16.622], [2.222, 9.161, 20.18], [5.814, 1.703, 18.583], [6.039, 0.423, 22.086], [3.314, 3.918, 21.888], [0.786, 3.921, 22.083], [4.566, 7.421, 23.473], [7.519, 3.614, 18.151], [7.155, 9.172, 22.379], [1.901, 2.172, 22.371], [4.417, 8.188, 18.048], [5.712, 2.171, 23.899], [2.013, 5.793, 20.196], [7.119, 1.997, 20.235], [9.782, 1.819, 19.841], [4.566, 0.42, 23.472], [9.819, 3.92, 23.477], [8.825, 3.526, 19.797], [2.244, 2.315, 20.286], [0.788, 7.42, 22.085], [6.04, 7.422, 22.088], [3.158, 4.077, 19.712], [4.566, 3.921, 23.472], [5.713, 5.671, 23.9], [7.35, 9.204, 20.301], [6.616, 4.981, 13.765], [5.636, 1.991, 16.467], [7.153, 2.172, 22.378], [3.272, 2.169, 23.842], [3.273, 5.672, 23.843], [0.466, 5.67, 23.898], [9.819, 7.42, 23.477], [5.255, 8.801, 15.643], [0.877, 5.532, 18.021], [3.316, 7.417, 21.886], [4.984, 3.446, 19.097], [10.416, 4.333, 19.165], [8.564, 3.919, 21.895], [7.154, 5.672, 22.38], [5.713, 9.173, 23.899], [2.449, 0.566, 19.357], [3.529, 0.395, 15.936], [6.025, 7.418, 16.789], [0.35, 8.548, 18.003], [4.567, 5.848, 19.793], [7.656, 7.182, 15.966], [3.903, 1.77, 9.935], [0.309, 6.644, 13.994], [2.993, 7.499, 15.428], [1.561, 9.968, 17.554], [9.785, 1.808, 16.833], [1.096, 0.089, 12.824], [6.319, 3.704, 12.343], [5.637, 9.494, 13.883], [7.502, 0.792, 17.929], [9.538, 6.749, 15.388], [5.042, 6.029, 14.378], [3.431, 3.022, 11.12], [1.001, 1.381, 16.354], [5.446, 0.756, 14.114], [10.172, 5.368, 16.372], [8.251, 6.332, 13.688], [4.331, 0.484, 18.92], [10.43, 1.546, 12.731], [8.664, 1.424, 13.013], [2.721, 4.963, 15.04]]}, "structure_after_r2SCAN": {"cell_angstrom": [10.5, 10.5, 29.0], "elements": "O O O Si O O Si O O Si Si Si O O Si Si O Si O Si O Si Si Si O O Si O Si O O O Si Si O O Si O O Si O O Si O O O O O O O O O O Si O Si Si O O Si O O O O O O O O Si O O O O Hf Hf O O O O O O O O Hf Hf O O Hf O O O Hf O O O O Hf Hf O O O O Hf O Hf O O O Hf O Hf Hf O O O O O Hf Hf Hf O O O Hf Hf O O Hf O Hf O O O Hf O Hf O O O O Hf O Hf O Nb Ga O O Ga O O O O Nb O Ga O Nb O O Nb O O O O O Ga O", "tags": "011011110011110001000010000011011101011110111101000011001110011110001010212112212221211212111111112222111222212212111221122122111222221121122211111111111111111111111111", "positions_angstrom": [[9.99, 1.163, 5.297], [4.48, 10.269, 9.978], [1.481, 8.83, 13.294], [6.334, 0.602, 7.087], [10.163, 8.333, 9.281], [7.252, 8.956, 13.481], [2.279, 3.617, 14.292], [0.554, 7.208, 11.485], [8.33, 4.993, 7.789], [7.31, 4.896, 9.054], [1.306, 2.706, 8.685], [6.038, 7.019, 10.545], [8.64, 7.909, 11.472], [0.894, 3.229, 10.193], [10.016, 8.405, 7.678], [2.273, 7.023, 6.907], [2.165, 5.665, 6.009], [7.665, 7.642, 12.693], [5.89, 4.426, 8.373], [10.462, 2.546, 6.086], [2.137, 4.033, 8.078], [7.879, 7.685, 5.864], [4.455, 1.528, 15.182], [8.198, 4.75, 6.173], [9.816, 9.944, 7.177], [5.176, 10.099, 6.535], [4.969, 8.501, 6.757], [7.59, 0.715, 6.068], [6.729, 2.801, 11.04], [7.183, 6.355, 9.659], [8.616, 7.689, 7.301], [1.139, 2.939, 15.209], [2.029, 3.91, 11.198], [10.072, 8.339, 10.878], [2.608, 6.528, 8.432], [7.708, 3.792, 10.148], [9.007, 10.452, 5.852], [2.855, 8.212, 10.513], [3.622, 2.704, 14.411], [5.78, 9.511, 9.222], [0.989, 0.276, 14.761], [3.49, 7.952, 6.312], [1.24, 7.282, 12.941], [10.38, 9.797, 11.503], [7.601, 1.563, 11.606], [4.501, 9.005, 12.454], [8.546, 9.016, 5.1], [1.662, 3.866, 12.804], [6.987, 0.029, 8.452], [0.841, 7.789, 6.956], [8.214, 6.169, 5.33], [1.482, 3.083, 5.725], [6.398, 6.748, 12.116], [3.362, 6.322, 14.464], [6.249, 7.796, 6.019], [5.566, 3.624, 6.974], [3.036, 6.644, 9.985], [2.699, 6.6, 13.006], [2.458, 1.555, 8.816], [2.477, 4.132, 6.493], [10.492, 2.224, 7.669], [5.618, 2.159, 10.096], [6.354, 8.616, 10.409], [4.616, 6.378, 10.265], [2.624, 0.23, 11.671], [5.664, 2.043, 7.287], [4.088, 3.887, 6.346], [4.992, 8.235, 8.346], [3.597, 9.473, 11.237], [6.736, 4.058, 5.926], [2.25, 5.441, 10.705], [9.41, 3.754, 5.743], [2.985, 0.536, 21.834], [8.23, 0.489, 19.663], [1.572, 5.792, 22.319], [1.693, 7.529, 17.984], [9.387, 9.477, 19.098], [8.193, 2.294, 23.799], [8.195, 9.29, 23.8], [2.232, 4.614, 17.908], [0.457, 0.543, 22.034], [5.708, 4.044, 22.034], [0.135, 9.293, 23.846], [7.713, 2.342, 16.228], [9.489, 0.542, 23.426], [7.309, 5.678, 20.16], [9.734, 7.101, 18.744], [1.573, 9.292, 22.32], [7.374, 4.002, 15.121], [8.194, 5.794, 23.802], [9.992, 8.315, 16.233], [8.139, 7.681, 19.738], [6.661, 7.34, 18.396], [1.905, 1.932, 17.77], [5.174, 5.791, 16.926], [8.028, 1.23, 14.696], [2.958, 7.526, 19.614], [5.872, 5.258, 18.723], [8.236, 7.537, 21.842], [2.943, 9.29, 23.792], [8.237, 0.538, 21.843], [0.134, 2.293, 23.847], [3.059, 9.11, 16.546], [1.939, 9.265, 20.133], [5.581, 1.859, 18.49], [5.709, 0.545, 22.034], [2.984, 4.04, 21.836], [0.456, 4.042, 22.031], [4.236, 7.542, 23.421], [7.236, 3.736, 18.107], [6.825, 9.293, 22.327], [1.571, 2.293, 22.319], [4.185, 8.318, 17.985], [5.382, 2.293, 23.848], [1.733, 5.914, 20.139], [6.81, 2.116, 20.181], [9.479, 1.968, 19.838], [4.236, 0.541, 23.42], [9.489, 4.042, 23.425], [8.508, 3.657, 19.774], [1.962, 2.423, 20.24], [0.458, 7.542, 22.033], [5.71, 7.544, 22.036], [2.889, 4.18, 19.664], [4.236, 4.042, 23.42], [5.383, 5.792, 23.848], [7.069, 9.33, 20.246], [6.544, 5.053, 13.729], [5.485, 2.102, 16.376], [6.823, 2.294, 22.326], [2.942, 2.29, 23.79], [2.943, 5.794, 23.791], [0.136, 5.791, 23.846], [9.489, 7.542, 23.425], [5.117, 8.931, 15.585], [0.6, 5.658, 18.068], [2.986, 7.538, 21.835], [4.696, 3.571, 18.999], [10.093, 4.497, 19.205], [8.234, 4.041, 21.843], [6.824, 5.793, 22.328], [5.383, 9.295, 23.847], [2.278, 0.67, 19.355], [3.404, 0.506, 15.897], [5.812, 7.498, 16.69], [0.137, 8.678, 17.995], [4.285, 5.955, 19.744], [7.452, 7.232, 15.897], [3.857, 1.791, 9.981], [0.22, 6.689, 14.042], [2.92, 7.538, 15.418], [1.389, 10.059, 17.522], [9.653, 1.918, 16.801], [1.04, 0.117, 12.822], [6.303, 3.772, 12.305], [5.56, 9.568, 13.837], [7.3, 0.937, 17.878], [9.378, 6.836, 15.379], [4.964, 6.105, 14.346], [3.378, 3.077, 11.126], [0.87, 1.452, 16.328], [5.321, 0.827, 14.036], [9.915, 5.451, 16.408], [8.175, 6.408, 13.669], [4.159, 0.606, 18.933], [10.335, 1.541, 12.758], [8.57, 1.424, 13.043], [2.644, 5.002, 15.016]]}, "run_times": ["melt and quench of 2 cells with the learned potential PET-MAD, 64 runs (168 atoms): 3,096 to 5,842 s each on 4 vCPUs (AMD EPYC, Intel Xeon).", "r²SCAN relaxation, 127 runs (168 atoms): 116 to 860 s each on 16 vCPUs (AMD EPYC, Intel Xeon).", "HSE06 single point, 4 runs (168 atoms): 423 to 811 s each on 16 vCPUs (AMD EPYC, Intel Xeon)."]}